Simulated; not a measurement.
{"formula": "SrGaAsO", "space_group": "P6_3mc", "property": "Seebeck coefficient against doping and temperature", "of": {"carriers": "electrons"}, "method": {"name": "Boltzmann equation at a constant relaxation time, on r²SCAN's bands with spin–orbit coupling", "program": "The DFT code and BoltzTraP2 26.3.1", "known_error": "In our only tests with gaps over 1 eV in r²SCAN, on three oxides and TiCoSb, whose gaps reach 2.2 eV, it fell short of all 14 measured coefficients, typically by a third. Our checks add no k-points between the lines that a note describes, so a value can occasionally be off by several times what they show, above all where many bands cross near an edge, as in a supercell."}, "notes": ["Each mass is that of one parabolic band with as many electrons and the same conductivity or Seebeck coefficient.", "While one sign of carrier conducts, the coefficient depends on how the relaxation time changes with energy, and not on its length. The second set of values has scattering in proportion to the density of states, which in doped crystals missed measurements by more, nearly always falling short, and sometimes had the wrong sign.", "Doping only moves the Fermi level in the static crystal's bands, which is crude at 10²¹ per cm³. Phonon drag and polarons are left out, and whether the crystal can be so doped or so heated isn't calculated.", "The remaining notes are on the crystal's structure and ground state.", "The gap in r²SCAN is typically 20 to 30% too narrow, by our tests."], "caution": "Some of these results are doubtful; see the notes after them.", "structure": {"cell": {"a": 4.024, "c": 11.828}, "sites": [["Sr", "2b", "1/3", "2/3", 0], ["Ga", "2a", 0, 0, 0.2206], ["As", "2b", "1/3", "2/3", 0.2951], ["O", "2a", 0, 0, 0.0636]], "relaxed_in": "r²SCAN", "starting_structure": "a calculated one from the Alexandria database"}, "values": {"net_doping_per_cm3": [1e+18, 1e+19, 1e+20, 1e+21], "seebeck_coefficient_microvolt_per_K": {"300 K": [-328, -171, -48, null], "600 K": [-451, -262, -103, null], "900 K": [-522, -328, -162, null]}, "seebeck_coefficient_with_scattering_by_density_of_states_microvolt_per_K": {"300 K": [-238, -79, -36, null], "600 K": [-357, -178, -55, null], "900 K": [-429, -238, -79, null]}, "seebeck_coefficient_by_axis_microvolt_per_K": {"a": {"300 K": [-330, -173, -48, null], "600 K": [-452, -263, -103, null], "900 K": [-522, -328, -162, null]}, "c": {"300 K": [-268, -95, -15, null], "600 K": [-368, -183, -133, null], "900 K": [-491, -308, -232, null]}}, "conductivity_over_relaxation_time_1e18_per_ohm_m_s": {"300 K": [0.2, 1.9, 17, null], "600 K": [0.19, 1.8, 16, null], "900 K": [0.17, 1.6, 15, null]}, "conductivity_over_relaxation_time_by_axis_1e18_per_ohm_m_s": {"a": {"300 K": [0.29, 2.9, 25, null], "600 K": [0.27, 2.7, 24, null], "900 K": [0.25, 2.4, 22, null]}, "c": {"300 K": [0.02, 0.14, 0.29, null], "600 K": [0.01, 0.084, 0.36, null], "900 K": [0.0069, 0.064, 0.47, null]}}, "undoped_seebeck_coefficient_microvolt_per_K": {"900 K": -621}, "undoped_seebeck_coefficient_with_scattering_by_density_of_states_microvolt_per_K": {"900 K": -852}, "undoped_seebeck_coefficient_by_axis_microvolt_per_K": {"a": {"900 K": -630}, "c": {"900 K": null}}, "undoped_conductivity_over_relaxation_time_1e18_per_ohm_m_s": {"900 K": 0.00019}, "undoped_conductivity_over_relaxation_time_by_axis_1e18_per_ohm_m_s": {"a": {"900 K": 0.00027}, "c": {"900 K": 1e-05}}, "undoped_carriers_of_each_sign_per_cm3": {"900 K": 870000000000000.0}, "fermi_level_above_the_conduction_band_bottom_eV": {"300 K": [-0.02, 0.06, 0.22, null], "600 K": [-0.12, 0.01, 0.2, null], "900 K": [-0.25, -0.06, 0.17, null]}, "conductivity_mass_in_electron_masses": {"300 K": [0.14, 0.14, 0.17, null], "600 K": [0.15, 0.15, 0.18, null], "900 K": [0.17, 0.17, 0.19, null]}, "seebeck_mass_in_electron_masses": {"300 K": [0.27, 0.34, 0.35, null], "600 K": [0.36, 0.37, 0.4, null], "900 K": [0.42, 0.42, 0.49, null]}, "highest_power_factor_over_relaxation_time_1e10_W_per_m_K2_s": {"300 K": 12, "600 K": 43, "900 K": 83}, "doping_at_that_power_factor_per_cm3": {"300 K": 7e+20, "600 K": 8e+20, "900 K": 9e+20}, "seebeck_coefficient_at_that_power_factor_microvolt_per_K": {"300 K": -40, "600 K": -73, "900 K": -98}, "with_a_coefficient_of_at_least_100_microvolt_per_K": {"highest_power_factor_over_relaxation_time_1e10_W_per_m_K2_s": {"300 K": 7.3, "600 K": 18, "900 K": 82}, "doping_at_that_power_factor_per_cm3": {"300 K": 3e+19, "600 K": 5e+19, "900 K": 8e+20}, "seebeck_coefficient_at_that_power_factor_microvolt_per_K": {"300 K": -115, "600 K": -142, "900 K": -101}}, "gap_of_these_bands_eV": 1.68}, "ground_state": {"method": "r²SCAN", "program": "dft", "energy_above_hull_meV_per_atom": 0, "magnetic_order": "none"}, "notes_on_the_results": {"notes": ["The bands have a gap of 1.68 eV, against a gap of 1.78 eV without spin–orbit coupling.", "Within 0.3 eV of their bottom, the conduction bands have minima at Γ (one valley) and at Γ (one valley, 0.09 eV higher).", "The sums count the calculated bands' states within 1.2 eV of the band edges, with BoltzTraP2's limit on the Fermi function's argument (fd._FD_XMAX) set to 60. For the second set, our script finds the mean squared velocity at each energy in bins of 0.005 meV, on up to eight randomly shifted k-meshes.", "BoltzTraP2 interpolated the bands from 126 k-points that symmetry leaves distinct, and misses further points near the edges by about 2 meV. The crystal's lattice planes lie up to 11.8 Å apart, so each k-point near a band edge was put on a line of 16 across the zone, at right angles to those planes. As a check, the sums were repeated with lines of half as many, and with a Fourier series that is smoother from one line to the next, each time with other random shifts. That changes the given tables of Seebeck coefficients and conductivities by 5% or less, with a coefficient's size taken as at least 86 μV/K and at most 500. Any that it changes by over 5%, or doesn't give, is null, as is an axis's coefficient wherever its conductivity is. So is any mass or power factor that rests on one, or itself changes by over 10%, or whose best doping isn't settled.", "The undoped values hang on the gap, and the coefficient above all on the assumption that electrons and holes have the same relaxation time. At 900 K they hold only for a perfect crystal, since a real one's defects can outnumber so few carriers. At 300 and 600 K so few carriers cross the gap that they aren't given.", "A Seebeck coefficient is also null where the Fermi level would lie over 0.5 eV beyond the gap, which wasn't calculated.", "The values without an axis are for grains of all orientations side by side. It can conduct under 5% as well along c as it does at best, so the coefficient there is of little use.", "The highest power factor is sought among the dopings of 10¹⁷ to 10²¹ per cm³ that give the coefficient the carriers' own sign, and leave the Fermi level within 0.5 eV of the gap. At 300, 600 and 900 K it is still rising at one of those limits. At 300, 600 and 900 K its coefficient is under 100 μV/K in size, so the carriers' own conduction of heat would leave a poor thermoelectric."]}, "run_times": {"this_property": ["r²SCAN+SOC single point with band energies, 2 runs (8 atoms, 72 k-points): 10 s (bands at 36 k-points) and 13 s (bands at 57 k-points) on 16 vCPUs (AMD EPYC).", "r²SCAN+SOC single point with band energies (8 atoms, 72 k-points, bands at 13 k-points): 22 s on 4 vCPUs (AMD EPYC).", "r²SCAN+SOC single point with band energies (8 atoms, 72 k-points, bands at 54 k-points): 1.8 min on 4 vCPUs (Intel Xeon).", "BoltzTraP2, band interpolation and Boltzmann transport, 3 runs (8 atoms, 14 bands): from 21 s to 21 s (both of those: 126 irreducible k-points) on 4 vCPUs (AMD EPYC), summing to 63 s.", "BoltzTraP2, band interpolation and search for valleys (8 atoms, 14 bands, 78 irreducible k-points): 3 s on 4 vCPUs (AMD EPYC).", "Together these used 19 vCPU-minutes."]}}